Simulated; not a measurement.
{"material": "amorphous Be₀.₆Sr₀.₄O₁ on monolayer MoTe₂", "family": "amorphous insulators on monolayer channels", "design": {"channel": "MoTe2", "host": "Be", "guest": "Sr", "share": 0.4, "nitrogen": 0}, "what": "one cell of amorphous Be₀.₆Sr₀.₄O₁", "formula": "Be38Sr25O63", "method": "Quenched from the melt with the learned potential PET-MAD, which also gave the vibrations, and relaxed with its cell in r²SCAN (our DFT code). The gap with vibrations is from one snapshot, so its difference from the gap at rest is noisy. A gap is at Γ. It passes over one filled level for every 20 anions, and up to as many empty ones that are spread over fewer than ten atoms. The optical permittivity is from r²SCAN in VASP.", "check_against_measurements": {"summary": "This method failed its check, against 20 barriers for holes by photoemission on MoS₂ and WS₂ of one or more layers. A change of insulator was 1.31 eV off (root mean square), where 0.5 was allowed and predicting no change gives 1.28. The values were 1.0 eV off, and the worst, one each of TiO₂ and ZnO, 2.5 eV. Three changes of channel on silica were 0.95 eV off, against 0.57. Six conduction edges by internal photoemission were from 0.4 eV too low to 1.4 eV too high. These figures are from before hydrogen was tethered to the anions in the melt. The channel's gap, which the barrier for electrons subtracts, is unchecked, as are the density, the permittivity and the bonds.", "properties": {}}, "caveats": ["By our own rule, a cell is partly crystallised if its cations' strongest Bragg peak is over half a perfect crystal's. Glassy ones have 0.15 to 0.4 of it, and some lie between.", "The hybrid's gaps of these glasses can miss those of real films by about 2 eV either way. Silica's is 9.9 eV against a measured 8.9 (Afanas'ev and Stesmans, 2000)."], "quench_ps": 13.8, "partly_crystallised": false, "density_g_cm3": 3.522, "optical_permittivity_zz": 2.886, "gap_ev": {"r2scan": 3.165, "hse06": 4.181, "dielectric_dependent_pbe0": 5.747, "dielectric_dependent_pbe0_with_vibrations": 5.575}, "cations": {"Be": {"anions_around": 3.474, "median_bond_angstrom": 1.599}, "Sr": {"anions_around": 6.4, "median_bond_angstrom": 2.575}}, "largest_force_left_ev_angstrom": 0.068, "structure_from_learned_potential": {"lattice_angstrom": [[11.843, 0.0, 0.0], [0.0, 11.843, 0.0], [0.0, 0.0, 11.843]], "sites_fractional": [["Sr", 0.6079, 0.7849, 0.555], ["O", 0.7516, 0.6051, 0.6246], ["O", 0.2672, 0.0378, 0.2523], ["Sr", 0.1275, 0.2553, 0.8723], ["O", 0.0206, 0.3556, 0.0669], ["O", 0.7949, 0.6953, 0.4216], ["O", 0.0812, 0.9068, 0.8681], ["Be", 0.1398, 0.33, 0.1084], ["O", 0.2852, 0.8443, 0.8767], ["Sr", 0.8496, 0.6469, 0.1043], ["O", 0.4953, 0.3775, 0.4314], ["O", 0.2612, 0.0676, 0.8666], ["O", 0.5713, 0.0834, 0.0955], ["O", 0.8474, 0.4874, 0.265], ["Be", 0.5582, 0.9394, 0.0491], ["O", 0.2546, 0.1353, 0.4583], ["Be", 0.5883, 0.4499, 0.4965], ["Be", 0.0592, 0.9176, 0.4463], ["Sr", 0.9315, 0.7238, 0.5857], ["Sr", 0.3594, 0.1178, 0.0427], ["O", 0.5867, 0.7869, 0.3441], ["Be", 0.3845, 0.5933, 0.918], ["Sr", 0.1372, 0.7224, 0.2592], ["Be", 0.7203, 0.3158, 0.9067], ["Be", 0.5225, 0.3488, 0.2845], ["Sr", 0.3968, 0.8817, 0.2304], ["Be", 0.2071, 0.0373, 0.3748], ["Sr", 0.4998, 0.3336, 0.7755], ["O", 0.0634, 0.5305, 0.3168], ["Be", 0.8816, 0.9421, 0.6389], ["Be", 0.2077, 0.945, 0.8743], ["Be", 0.9756, 0.9142, 0.9524], ["Sr", 0.0611, 0.0813, 0.1661], ["O", 0.6201, 0.4149, 0.6252], ["Sr", 0.795, 0.9638, 0.1062], ["Sr", 0.1348, 0.5149, 0.5129], ["Be", 0.6164, 0.1005, 0.971], ["O", 0.6294, 0.1989, 0.892], ["O", 0.6373, 0.4015, 0.2461], ["O", 0.0817, 0.0935, 0.7448], ["Be", 0.0302, 0.4903, 0.0076], ["O", 0.459, 0.6753, 0.1925], ["Be", 0.2435, 0.3512, 0.6848], ["O", 0.2581, 0.67, 0.4247], ["Sr", 0.5911, 0.1712, 0.4607], ["O", 0.6033, 0.8558, 0.1478], ["Be", 0.2371, 0.4759, 0.8618], ["O", 0.8961, 0.968, 0.7648], ["O", 0.201, 0.4226, 0.1777], ["O", 0.6215, 0.0186, 0.3089], ["Be", 0.3536, 0.8194, 0.9885], ["Be", 0.5388, 0.6992, 0.8685], ["O", 0.5353, 0.589, 0.5478], ["Be", 0.0231, 0.9882, 0.7829], ["Be", 0.378, 0.6705, 0.0883], ["O", 0.9862, 0.9464, 0.5599], ["O", 0.2064, 0.8962, 0.462], ["O", 0.3708, 0.8218, 0.561], ["Sr", 0.3063, 0.244, 0.2945], ["Be", 0.7168, 0.4966, 0.2992], ["O", 0.6462, 0.4249, 0.9078], ["Sr", 0.8019, 0.2823, 0.2296], ["Be", 0.4128, 0.3412, 0.5343], ["Be", 0.9378, 0.5138, 0.3526], ["O", 0.9056, 0.8113, 0.9875], ["O", 0.2361, 0.2163, 0.6718], ["O", 0.4159, 0.4121, 0.221], ["Sr", 0.5656, 0.5046, 0.0941], ["Be", 0.0976, 0.5039, 0.1952], ["Be", 0.3173, 0.1539, 0.5812], ["Sr", 0.8371, 0.1354, 0.864], ["O", 0.3171, 0.4163, 0.5814], ["O", 0.9938, 0.8084, 0.3846], ["O", 0.4272, 0.9292, 0.0254], ["Sr", 0.1261, 0.7054, 0.9195], ["Be", 0.7076, 0.7232, 0.3253], ["O", 0.357, 0.5364, 0.0443], ["O", 0.6985, 0.4913, 0.4331], ["Be", 0.2782, 0.783, 0.4768], ["O", 0.5119, 0.2116, 0.2734], ["Be", 0.5708, 0.1068, 0.2246], ["O", 0.8742, 0.1011, 0.2231], ["O", 0.1056, 0.4734, 0.8936], ["Be", 0.8708, 0.7843, 0.361], ["Sr", 0.8465, 0.0246, 0.3977], ["O", 0.4367, 0.2203, 0.5815], ["O", 0.3013, 0.0231, 0.6483], ["Sr", 0.4361, 0.5766, 0.3689], ["O", 0.6426, 0.974, 0.9384], ["Be", 0.3243, 0.4562, 0.1413], ["O", 0.1979, 0.2211, 0.0886], ["O", 0.792, 0.2023, 0.4686], ["Be", 0.6088, 0.5391, 0.8759], ["O", 0.7858, 0.8432, 0.2803], ["O", 0.8978, 0.4971, 0.9844], ["Be", 0.7885, 0.5751, 0.4869], ["Sr", 0.0705, 0.1471, 0.5535], ["Sr", 0.3825, 0.6409, 0.676], ["O", 0.1109, 0.401, 0.6831], ["O", 0.0151, 0.6055, 0.7295], ["O", 0.4899, 0.5582, 0.8337], ["O", 0.4406, 0.7117, 0.966], ["O", 0.8016, 0.2878, 0.0158], ["O", 0.0649, 0.5871, 0.1], ["Be", 0.6448, 0.8919, 0.276], ["Be", 0.8959, 0.3721, 0.0193], ["O", 0.2783, 0.764, 0.0973], ["Be", 0.2223, 0.0971, 0.7365], ["Be", 0.0726, 0.4964, 0.7626], ["O", 0.918, 0.5224, 0.4835], ["Be", 0.2931, 0.9283, 0.5648], ["O", 0.5445, 0.7782, 0.7621], ["O", 0.0702, 0.0328, 0.3739], ["O", 0.8123, 0.3199, 0.7916], ["Sr", 0.8146, 0.3566, 0.5848], ["Sr", 0.7442, 0.8297, 0.8282], ["O", 0.6774, 0.6351, 0.2279], ["Sr", 0.44, 0.947, 0.798], ["O", 0.6672, 0.6495, 0.9085], ["Sr", 0.8284, 0.5228, 0.8051], ["Be", 0.6356, 0.5469, 0.6208], ["O", 0.956, 0.0326, 0.9975], ["O", 0.2768, 0.5955, 0.8412], ["Be", 0.5765, 0.7302, 0.2082], ["O", 0.7764, 0.8777, 0.6078], ["O", 0.2937, 0.3689, 0.8185]]}, "structure_after_r2scan": {"lattice_angstrom": [[11.795, -0.041, 0.129], [-0.041, 12.062, 0.276], [0.129, 0.276, 11.741]], "sites_fractional": [["Sr", 0.6133, 0.7816, 0.5589], ["O", 0.7472, 0.6, 0.6171], ["O", 0.2707, 0.0357, 0.2478], ["Sr", 0.13, 0.2531, 0.87], ["O", 0.0179, 0.35, 0.0677], ["O", 0.8035, 0.6937, 0.4159], ["O", 0.0792, 0.9021, 0.8608], ["Be", 0.1386, 0.3301, 0.1088], ["O", 0.2862, 0.842, 0.8746], ["Sr", 0.8521, 0.6363, 0.0963], ["O", 0.5057, 0.366, 0.4297], ["O", 0.2556, 0.062, 0.8681], ["O", 0.5592, 0.0801, 0.0986], ["O", 0.8505, 0.4885, 0.2635], ["Be", 0.5579, 0.9428, 0.0513], ["O", 0.2612, 0.1294, 0.4559], ["Be", 0.6058, 0.4206, 0.4868], ["Be", 0.0601, 0.9243, 0.4462], ["Sr", 0.9322, 0.7233, 0.5812], ["Sr", 0.3492, 0.1033, 0.0483], ["O", 0.5888, 0.7794, 0.3486], ["Be", 0.3817, 0.5942, 0.9292], ["Sr", 0.1368, 0.7267, 0.2594], ["Be", 0.7183, 0.3161, 0.9066], ["Be", 0.5263, 0.3484, 0.2848], ["Sr", 0.3985, 0.8761, 0.2373], ["Be", 0.2095, 0.0354, 0.3729], ["Sr", 0.5008, 0.3422, 0.7771], ["O", 0.0655, 0.5395, 0.3134], ["Be", 0.8843, 0.939, 0.6428], ["Be", 0.2058, 0.9397, 0.871], ["Be", 0.979, 0.9108, 0.9536], ["Sr", 0.0588, 0.0862, 0.1641], ["O", 0.6212, 0.4102, 0.6166], ["Sr", 0.7968, 0.9627, 0.1073], ["Sr", 0.1361, 0.5172, 0.5108], ["Be", 0.6125, 0.1062, 0.9756], ["O", 0.6245, 0.2067, 0.8957], ["O", 0.6403, 0.4082, 0.2441], ["O", 0.0752, 0.098, 0.7471], ["Be", 0.031, 0.4829, 0.0022], ["O", 0.4592, 0.6741, 0.2013], ["Be", 0.2414, 0.3469, 0.672], ["O", 0.2588, 0.6822, 0.4262], ["Sr", 0.5877, 0.1603, 0.4611], ["O", 0.6017, 0.858, 0.1516], ["Be", 0.2383, 0.4738, 0.8534], ["O", 0.8902, 0.9734, 0.7663], ["O", 0.1962, 0.4166, 0.1836], ["O", 0.6115, 0.0124, 0.3142], ["Be", 0.3547, 0.8185, 0.9892], ["Be", 0.5399, 0.7015, 0.8771], ["O", 0.5218, 0.6038, 0.57], ["Be", 0.0184, 0.9905, 0.7821], ["Be", 0.3771, 0.6721, 0.0977], ["O", 0.9894, 0.948, 0.5627], ["O", 0.2048, 0.9031, 0.4597], ["O", 0.3723, 0.8354, 0.5547], ["Sr", 0.3089, 0.2407, 0.2885], ["Be", 0.7183, 0.5017, 0.2942], ["O", 0.6501, 0.4286, 0.9025], ["Sr", 0.8009, 0.2842, 0.2306], ["Be", 0.4137, 0.3301, 0.5283], ["Be", 0.9392, 0.5153, 0.3509], ["O", 0.9066, 0.8095, 0.9927], ["O", 0.2345, 0.2138, 0.6696], ["O", 0.4161, 0.4104, 0.2274], ["Sr", 0.5614, 0.5147, 0.0971], ["Be", 0.1, 0.5057, 0.1932], ["Be", 0.3173, 0.1506, 0.5819], ["Sr", 0.8363, 0.1363, 0.8666], ["O", 0.3101, 0.4016, 0.555], ["O", 0.9945, 0.8206, 0.3828], ["O", 0.4301, 0.9252, 0.0191], ["Sr", 0.1229, 0.7015, 0.915], ["Be", 0.7112, 0.7227, 0.3248], ["O", 0.3536, 0.542, 0.0576], ["O", 0.6936, 0.5002, 0.4293], ["Be", 0.2786, 0.7927, 0.4761], ["O", 0.5207, 0.213, 0.2726], ["Be", 0.5671, 0.1046, 0.2268], ["O", 0.8684, 0.1023, 0.2197], ["O", 0.1067, 0.4649, 0.887], ["Be", 0.8724, 0.7919, 0.3584], ["Sr", 0.8466, 0.0265, 0.3995], ["O", 0.4377, 0.2133, 0.5846], ["O", 0.2945, 0.0218, 0.651], ["Sr", 0.438, 0.5717, 0.3888], ["O", 0.65, 0.9856, 0.9433], ["Be", 0.3218, 0.4561, 0.1524], ["O", 0.2017, 0.2269, 0.0849], ["O", 0.7886, 0.2041, 0.4642], ["Be", 0.6099, 0.5425, 0.8774], ["O", 0.7828, 0.8526, 0.286], ["O", 0.8997, 0.4913, 0.9765], ["Be", 0.7903, 0.5742, 0.4852], ["Sr", 0.0741, 0.1484, 0.5502], ["Sr", 0.3834, 0.6744, 0.6955], ["O", 0.1069, 0.3952, 0.6772], ["O", 0.0217, 0.6001, 0.7203], ["O", 0.4891, 0.5635, 0.8455], ["O", 0.439, 0.7118, 0.9718], ["O", 0.7996, 0.2859, 0.0155], ["O", 0.0659, 0.5787, 0.0892], ["Be", 0.6429, 0.8903, 0.2813], ["Be", 0.8959, 0.3676, 0.0147], ["O", 0.2785, 0.7659, 0.1038], ["Be", 0.2161, 0.0959, 0.7379], ["Be", 0.0726, 0.4884, 0.7568], ["O", 0.917, 0.5177, 0.4825], ["Be", 0.2914, 0.9367, 0.5609], ["O", 0.5449, 0.7884, 0.7718], ["O", 0.071, 0.041, 0.3722], ["O", 0.813, 0.3194, 0.7891], ["Sr", 0.8213, 0.3506, 0.585], ["Sr", 0.7423, 0.8357, 0.8357], ["O", 0.6823, 0.6401, 0.2261], ["Sr", 0.4408, 0.9573, 0.7994], ["O", 0.6678, 0.6498, 0.9134], ["Sr", 0.826, 0.5185, 0.797], ["Be", 0.6281, 0.543, 0.6072], ["O", 0.9636, 0.0269, 0.997], ["O", 0.2766, 0.5936, 0.8504], ["Be", 0.577, 0.7301, 0.2128], ["O", 0.7833, 0.8681, 0.6144], ["O", 0.2946, 0.3736, 0.802]]}, "run_times": ["r²SCAN and HSE06 on the channel in our DFT code, 2 runs (3 to 12 atoms): 17 to 235 s each on 16 vCPUs (AMD EPYC, Intel Xeon).", "melt, quench and vibrations of the glass with PET-MAD, 6 runs (126 atoms): 2,627 to 2,854 s each on 4 vCPUs (AMD EPYC).", "r²SCAN relaxation of the glass in our DFT code, 6 runs (126 atoms): 88 to 241 s each on 16 vCPUs (AMD EPYC).", "levels of the glass in our DFT code, once with HSE06 and twice with dielectric-dependent PBE0, 6 runs (126 atoms): 231 to 379 s each on 16 vCPUs (AMD EPYC).", "melt and quench of the film with PET-MAD, 16 runs (182 atoms): 2,975 to 3,681 s each on 4 vCPUs (AMD EPYC).", "relaxation of the sheet on the film with PET-MAD and D3, 16 runs (218 atoms): 754 to 1,053 s each on 4 vCPUs (AMD EPYC).", "r²SCAN+rVV10 relaxation of the stack in our DFT code, 16 runs (218 atoms): 121 to 629 s each on 16 vCPUs (AMD EPYC, Intel Xeon)."]}